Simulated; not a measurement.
{"formula": "Sr2Ag2Al", "space_group": "Fdd2", "property": "electric field gradients and quadrupole couplings", "method": {"name": "r²SCAN", "program": "dft", "known_error": "In our tests on 74 crystals, 83 quadrupole couplings of various elements lay typically 10% from the measured ones, and within 25% four times in five, though small ones can be far off."}, "notes": ["The gradients are for atoms at rest. Vzz is the tensor's principal value of largest size. A coupling is the size of eQVzz/h, for the isotope's tabulated quadrupole moment Q (Stone, IAEA, INDC(NDS)-0833, 2021)."], "caution": "Some of these results are doubtful; see the notes after them.", "values": {"sites": {"Sr": {"Vzz_1e21_V_per_m2": 3.48, "asymmetry": 0.92, "isotope": "87Sr", "quadrupole_coupling_size_MHz": 25.6, "highest_NQR_line_MHz": 3.96}, "Ag": {"Vzz_1e21_V_per_m2": -10.1, "asymmetry": 0.84}, "Al": {"Vzz_1e21_V_per_m2": -0.77, "asymmetry": 0.86, "Vzz_axis": "at 19° to its shortest bond (to Ag)", "isotope": "27Al", "quadrupole_coupling_size_MHz": 2.74, "highest_NQR_line_MHz": 0.743}}}, "structure": {"cell": {"a": 10.644, "b": 16.831, "c": 6.129}, "sites": [["Sr", "16b", 0.0837, 0.2013, 0], ["Ag", "16b", 0.0888, 0.1263, 0.4932], ["Al", "8a", 0, 0, 0.2635]], "relaxed_in": "r²SCAN", "starting_structure": "a calculated one, made by putting other elements into a structure from the Materials Project or the Crystallography Open Database and relaxing it with the learned potential PET-OMat"}, "ground_state": {"method": "r²SCAN", "program": "dft", "energy_above_hull_meV_per_atom": 10, "magnetic_order": "none"}, "notes_on_the_results": {"notes": ["By Löwdin's projections, Al's p orbital along the axis of Vzz holds 0.92 electrons, and the two across it 0.90 each on average. These counts move charge from anions to cations, so they compare only between sites with like neighbours, and to about 0.03 electron. In our tests an imbalance of under 0.2 electron followed the gradient poorly.", "At Sr and Ag, a coarser mesh of k-points may change the gradient by up to a quarter, or by 0.04 × 10²¹ V/m² where it is small.", "Where the asymmetry is near 1, Vzz's sign and axis say little.", "The remaining notes are on the crystal's structure and ground state.", "Learned potentials relaxed some other structures of this formula and put them higher, and DFT didn't calculate them, so one may still be lower."]}, "run_times": {"this_property": ["r²SCAN single point with electric field gradients, 2 runs (10 atoms): 19 s (675 k-points) and 50 s (1,500 k-points) on 16 vCPUs (AMD EPYC).", "r²SCAN single point (10 atoms, 324 k-points): 61 s on 4 vCPUs (AMD EPYC).", "Together these used 22 vCPU-minutes."]}}